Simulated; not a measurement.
{"formula": "NaCoIO6", "space_group": "P312", "property": "orbital make-up of the electronic states", "method": {"name": "r²SCAN, with Löwdin's projections of the states", "program": "our DFT code", "known_error": "In our tests on 61 crystals, our DFT code and VASP agreed within 0.05 eV on a centre and 1 point on a share nine times in ten, but another choice of orbitals often changes a share by 10 to 60% of itself, and typically moves a centre by 0.1 eV, or by 0.3 for an early metal's d and 0.7 for a metal's p."}, "notes": ["Our DFT code projects the states on free atoms' orbitals, made orthogonal by Löwdin's method, and our own script averages over energy, so counts and shares are approximate.", "A shell's centre is the mean energy of the middle 80% of its filled states, over all its element's atoms, and its marks are the means around their 10% and 90% points. Its count includes its share of the bonds, so a formally empty shell has one too.", "What a shell has below the lowest energy that is counted, as in the 2s bands of N, O and F, is left out, so its count can be short.", "Energies are from the valence-band top, and states are counted down to −12 eV. A shell may have gaps between its marks, so its centre is a mean and needn't be a level. Weight in a distant band can pull a mark far out, and the centre too.", "The shares of the highest filled and the lowest empty state are means over any states that are degenerate with them. Those within 0.3 eV can differ, since a flatter band nearby can outweigh that state.", "The rest of the states lies in shells that aren't named, such as most elements' outer s, or in no orbital, as between the atoms. Most metals' empty p shells aren't projected on, so their neighbours' counts and shares take in part of that weight.", "These states are calculated without spin–orbit coupling, which would split I 5p.", "The remaining notes are on the crystal's structure and ground state.", "r²SCAN can choose the wrong magnetic order, or give one to a crystal that really has none."], "caution": "The crystal's structure or ground state is in some doubt; see the notes after the results.", "structure": {"cell": {"a": 4.952, "c": 5.182}, "sites": [["Na", "1a", 0, 0, 0], ["Co", "1d", "1/3", "2/3", 0.5], ["I", "1f", "2/3", "1/3", 0.5], ["O", "6l", 0.0039, 0.3769, 0.7031]], "relaxed_in": "r²SCAN", "starting_structure": "a calculated one from the Alexandria database"}, "values": {"filled_shells": {"Co 3d": {"electrons_per_atom": 7.0, "centre_eV": -2.63, "lower_mark_eV": -5.5, "upper_mark_eV": -0.3}, "I 5p": {"electrons_per_atom": 1.4, "centre_eV": -6.57, "lower_mark_eV": -7.0, "upper_mark_eV": -3.9}, "O 2p": {"electrons_per_atom": 4.9, "centre_eV": -3.01, "lower_mark_eV": -6.3, "upper_mark_eV": -1.0}}, "shares_within_0.3_eV_of_the_valence_band_top_percent": {"Co 3d": 52, "O 2p": 46, "the rest": 1}, "shares_within_0.3_eV_of_the_conduction_band_bottom_percent": {"Co 3d": 66, "O 2p": 31, "I 5p": 1, "the rest": 2}, "shares_of_the_highest_filled_state_percent": {"Co 3d": 50, "O 2p": 49, "the rest": 1}, "shares_of_the_lowest_empty_state_percent": {"Co 3d": 68, "O 2p": 29, "I 5p": 1, "the rest": 1}, "other_spins_edge_below_the_valence_band_top_eV": 0.26, "other_spins_edge_above_the_conduction_band_bottom_eV": 0.91, "top_and_bottom_have_opposite_spins": false}, "ground_state": {"method": "r²SCAN", "program": "our DFT code", "energy_above_hull_meV_per_atom": 16, "magnetic_order": "ferromagnetic", "kind_of_order_is_decided_in_this_method": false}, "notes_on_the_results": {"notes": ["The remaining notes are on the crystal's structure and ground state.", "The magnetic order is undecided, since the lowest states are too close to rank with confidence.", "The gap depends on the order: in r²SCAN and on the same k-points, another state, with opposed spins and no net moment, has a gap that is 0.12 eV wider.", "A distortion to a lower symmetry strains the crystal by up to 0.6% and shifts atoms by up to 0.06 Å, which is averaged out in the structure that is given.", "Without a U, the gap in r²SCAN of a compound with moments on an open d shell can be several times too narrow."]}, "run_times": {"this_property": ["Our DFT code, r²SCAN single point with density of states (36 atoms, 100 k-points, 567-point k-mesh for the density of states, spin-polarised): 12 min on 16 vCPUs (Intel Xeon)."]}}